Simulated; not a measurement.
{"formula": "YCoP", "space_group": "P-6m2", "property": "altermagnetism and spin splitting", "method": {"name": "r²SCAN", "program": "dft", "known_error": "Its classing of a given order agreed with a second analysis for all 137 antiferromagnets in our tests, so it is as sure as the calculated order and structure."}, "notes": ["The remaining notes are on the crystal's structure and ground state.", "r²SCAN puts the magnetic metals Cr, Fe and Co too low in energy beside many of their compounds, so one that has been made can seem unstable, most of all where that element is among its competing phases.", "r²SCAN can give a metal moments that are too large, or that the real one lacks, and can choose the wrong order."], "values": {"is_altermagnet": false, "largest_spin_moment_within_a_sphere_μB": 0.8}, "structure": {"cell": {"a": 3.819, "c": 4.032}, "sites": [["Y", "1a", 0, 0, 0], ["Co", "1d", "1/3", "2/3", 0.5], ["P", "1f", "2/3", "1/3", 0.5]], "relaxed_in": "r²SCAN", "starting_structure": "a calculated one from the Alexandria database"}, "ground_state": {"method": "r²SCAN", "program": "dft", "energy_above_hull_meV_per_atom": 174, "magnetic_order": "antiferromagnetic"}, "notes_on_the_results": {"notes": ["In the calculated order, spins are parallel out to 3.82 Å, and opposed in all of the Co–Co pairs at 4.03 Å and in all at 5.55 Å. The real crystal's pattern can be another.", "It isn't an altermagnet, since a translation takes one spin's atoms to the other's, which makes the two spins' bands the same at every k-point. None of the orders that were searched is one.", "The remaining notes are on the crystal's structure and ground state.", "Another structure of this formula, one from Alexandria in space group I4_1md, lies 12 meV per atom below the crystal."]}}